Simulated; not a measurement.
{"formula": "Ti3Ni3PdAs4", "space_group": "Pm", "property": "relaxed structure and formation energy", "method": {"name": "r²SCAN", "program": "dft", "known_error": "On compounds other than oxides and halides in our tests, it missed measured formation enthalpies by 0.06 eV per atom and volumes by 1.6% on average. Its competing phases and elements may have used any of our builds. Put on one zero, their energies agreed within 0.13 meV per atom in nine of ten, but about one magnetic run in fifty ended in another state."}, "notes": ["A learned potential took the relaxation's first steps, and DFT finished it. No distortion of lower symmetry was looked for, except any that an order of spins or orbitals brings, so the crystal may be unstable against one.", "The hull is built from a list of measured and predicted phases of these elements, in the same method. Most of those were relaxed by a learned potential and then loosely by DFT, which in a few left the potential's cell as it was.", "In our tests the cohesive energies of 22 transition metals missed by 0.4 eV per atom on average, and a compound carries its elements' errors in proportion.", "The states at the Fermi level are averaged over about 0.1 eV.", "A label such as Ti1 counts that element's sites, in the structure's order.", "Our list of phases has no other structure of this formula, so none was compared."], "values": {"formation_energy_eV_per_atom": -0.737, "energy_above_hull_meV_per_atom": 22, "cohesive_energy_eV_per_atom": 4.7, "band_gap_eV": 0.0, "states_at_fermi_level_per_eV_per_atom": 0.21, "unenhanced_sommerfeld_coefficient_mJ_per_K2_per_mol_of_atoms": 0.51, "density_g_per_cm3": 7.3, "volume_Å3_per_atom": 15.01, "magnetic_order": "none", "dimensions_of_bonding": 3, "is_polar": true, "nearest_neighbours_Å": {"Ni–As": 2.29, "Pd–As": 2.45, "Ti–As": 2.54}, "neighbours": {"Ti1": "5 As (2 at 2.54, 1 at 2.55 and 2 at 2.72 Å), 4 Ni (1 at 2.76, 2 at 2.83 and 1 at 3.06 Å), 2 Pd at 2.90 Å and 2 Ti at 3.20 and 3.33 Å [1 more As at 3.59 Å]", "Ti2": "5 As (1 at 2.63, 2 at 2.67 and 2 at 2.75 Å), 4 Ni (1 at 2.78, 2 at 2.82 and 1 at 3.02 Å), 2 Pd at 2.85 Å and 4 Ti (1 at 3.20, 2 at 3.24 and 1 at 3.33 Å)", "Ti3": "5 As (1 at 2.60, 2 at 2.61 and 2 at 2.72 Å), 1 Pd at 2.76 Å, 5 Ni (2 at 2.78, 1 at 2.93 and 2 at 2.97 Å) and 2 Ti at 3.24 Å [1 more As at 3.57 Å]", "Ni1": "4 As (1 at 2.35, 2 at 2.38 and 1 at 2.61 Å), 2 Pd at 2.63 Å and 4 Ti (3 at 2.78 and 1 at 3.06 Å) [NiAs₄ tetrahedron, uneven bonds, angles 97 to 117°]", "Ni2": "4 As (1 at 2.29, 2 at 2.30 and 1 at 2.37 Å), 2 Ni at 2.70 Å and 4 Ti (1 at 2.76, 2 at 2.97 and 1 at 3.02 Å) [NiAs₄ tetrahedron, angles 92 to 116°]", "Ni3": "4 As (2 at 2.36, 1 at 2.42 and 1 at 2.44 Å), 2 Ni at 2.70 Å and 5 Ti (2 at 2.82, 2 at 2.83 and 1 at 2.93 Å) [NiAs₄ tetrahedron, angles 95 to 120°]", "Pd": "4 As (1 at 2.45, 2 at 2.50 and 1 at 2.53 Å), 2 Ni at 2.63 Å and 5 Ti (1 at 2.76, 2 at 2.85 and 2 at 2.90 Å) [PdAs₄ tetrahedron, angles 96 to 116°]", "As1": "4 Ni (1 at 2.35, 2 at 2.36 and 1 at 2.37 Å) and 3 Ti (2 at 2.61 and 1 at 2.63 Å)", "As2": "2 Ni at 2.29 and 2.61 Å, 2 Pd at 2.50 Å and 3 Ti (1 at 2.55 and 2 at 2.72 Å)", "As3": "3 Ni (2 at 2.38 and 1 at 2.42 Å), 1 Pd at 2.53 Å and 4 Ti (2 at 2.54 and 2 at 2.75 Å)", "As4": "3 Ni (2 at 2.30 and 1 at 2.44 Å), 1 Pd at 2.45 Å and 5 Ti (1 at 2.60, 2 at 2.67 and 2 at 2.72 Å)"}, "shortest_distances_of_other_pairs_Å": {"Pd–Pd": 3.71}, "lowest_mixture_of_other_formulas": [{"formula": "Ti3Ni4As4", "space_group": "Pm", "share_of_atoms": 0.5, "formation_energy_eV_per_atom": -0.76, "structure_is_from": "OQMD"}, {"formula": "Ti3Ni2Pd2As4", "space_group": "Pm", "share_of_atoms": 0.5, "formation_energy_eV_per_atom": -0.757, "structure_is_from": "OQMD"}], "energy_above_that_mixture_meV_per_atom": 22}, "structure": {"cell": {"a": 6.22, "b": 3.706, "c": 7.162, "beta": 90.94}, "sites": [["Ti", "1a", 0, 0, 0], ["Ti", "1a", 0.4915, 0, 0.1372], ["Ti", "1b", 0.5594, 0.5, 0.5046], ["Ni", "1a", 0.4003, 0, 0.7562], ["Ni", "1a", 0.8974, 0, 0.3732], ["Ni", "1b", 0.1797, 0.5, 0.2564], ["Pd", "1b", 0.6673, 0.5, 0.8792], ["As", "1a", 0.2708, 0, 0.4467], ["As", "1a", 0.8098, 0, 0.682], ["As", "1b", 0.2655, 0.5, 0.9279], ["As", "1b", 0.7907, 0.5, 0.2063]], "relaxed_in": "r²SCAN", "before_relaxation": {"source": "a calculated one from the Open Quantum Materials Database", "space_group": "Pm", "cell": {"a": 6.207, "b": 3.725, "c": 7.214, "beta": 91.03}, "sites": [["Ti", "1a", 0, 0, 0], ["Ti", "1a", 0.4909, 0, 0.1349], ["Ti", "1b", 0.5585, 0.5, 0.5002], ["Ni", "1a", 0.3993, 0, 0.7522], ["Ni", "1a", 0.8923, 0, 0.3719], ["Ni", "1b", 0.1796, 0.5, 0.2546], ["Pd", "1b", 0.6691, 0.5, 0.8758], ["As", "1a", 0.27, 0, 0.4433], ["As", "1a", 0.8127, 0, 0.6811], ["As", "1b", 0.2652, 0.5, 0.9251], ["As", "1b", 0.7896, 0.5, 0.2028]]}}, "notes_on_the_results": {"notes": ["Through its 5 As, Ti1 shares edges with 4 Ti, 4 Ni and 2 Pd, and corners with 8 Ti (Ti–As–Ti 132 to 136°), 6 Ni and 2 Pd. Through its 5 As, Ti2 shares edges with 6 Ti, 4 Ni and 2 Pd, and corners with 4 Ti (Ti–As–Ti 135°) and 8 Ni. Through its 5 As, Ti3 shares edges with 4 Ti, 5 Ni and 1 Pd, and corners with 4 Ti (Ti–As–Ti 132 to 136°), 5 Ni and 3 Pd. Through its 4 As, Ni1 shares edges with 4 Ti and 2 Pd, and corners with 6 Ti and 8 Ni (Ni–As–Ni 102 to 128°). Through its 4 As, Ni2 shares edges with 4 Ti and 2 Ni, and corners with 8 Ti, 4 Ni (Ni–As–Ni 108 to 122°) and 4 Pd. Through its 4 As, Ni3 shares edges with 5 Ti and 2 Ni, and corners with 5 Ti, 6 Ni (Ni–As–Ni 103 to 128°) and 2 Pd. Through its 4 As, Pd shares edges with 5 Ti and 2 Ni, and corners with 5 Ti, 6 Ni and 2 Pd (Pd–As–Pd 96°).", "The formation energy is relative to ω-Ti (lower in r²SCAN than its usual form), ferromagnetic fcc Ni, fcc Pd (ferromagnetic in r²SCAN, unlike the real metal; the moments lower that metal by about 10 meV per Pd atom) and black As (not its usual form).", "No lower state came from starting with parallel spins.", "It has no gap, as the valence and conduction bands overlap, by at least 0.25 eV."]}, "run_times": {"relaxation_and_ground_state": ["The learned potential PET-OMat, first guess at the structure, which DFT may not use (11 atoms): 8 s on 4 vCPUs (AMD EPYC).", "r²SCAN single point, 2 runs (11 atoms): 29 s (200 k-points, light settings) and 40 s (60 k-points, spin-polarised) on 4 vCPUs (Intel Xeon).", "r²SCAN single point, 3 runs (11 atoms): from 25 s (200 k-points, spin-polarised, light settings) to 39 s (540 k-points) on 16 vCPUs (Intel Xeon), summing to 1.7 min.", "r²SCAN relaxation (11 atoms, 216 k-points, 6 steps): 21 s on 16 vCPUs (AMD EPYC).", "r²SCAN single point with band energies, 3 runs (11 atoms, 280 k-points): from 22 s (bands at 34 k-points) to 2.6 min (bands at 1,241 k-points) on 16 vCPUs (Intel Xeon), summing to 4.0 min.", "r²SCAN single point with band energies (11 atoms, 280 k-points, bands at 10 k-points): 57 s on 4 vCPUs (Intel Xeon).", "Together these used 1.7 vCPU-hours."]}}